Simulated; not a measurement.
{"formula": "NpPS", "space_group": "Cm", "property": "Bader charges", "method": {"name": "r²SCAN, with Bader's analysis of the density", "program": "our DFT code", "known_error": "In our tests on over 100 crystals, our DFT code's and VASP's mean charges of an element differed by 0.01 e in the median, and by about 0.3 e at most, in perchlorates, where our DFT code's match a calculation with all the electrons."}, "notes": ["A Bader charge is not an oxidation state: in a salt it's usually smaller, and in an alloy it also counts how the atoms share the space.", "Our own script averages the atoms' charges, and gives any maximum of the density on a bond between two like atoms of a non-metal or metalloid to those atoms.", "Electrons between the atoms, as in an electride, count as an atom's unless the density has a maximum there.", "The values leave out spin–orbit coupling.", "The remaining notes are on the crystal's structure and ground state.", "The crystal's structure is within 0.1 Å of space group Imm2.", "A partly filled 5f shell has several states in r²SCAN, and a calculation can end in one that is up to 0.1 eV per atom above the lowest, with another gap and another ranking of the magnetic orders. In our tests, r²SCAN's volumes for metals with moments on uranium, plutonium or americium ran from 6% too small to 15% too large. An order of the 5f electrons can distort a crystal far more here than it really does: in our tests it strained a cubic one by 3.5%.", "The ground state's moments on neptunium are the spins alone, without the orbital moments that spin–orbit coupling brings. The real moments on neptunium, and their order, may be quite different, and in many such metals they vanish.", "DFT can miss strong correlation in the 5f bands of neptunium, so the real states at the Fermi level may be quite different.", "r²SCAN can give a metal moments that are too large, or that the real one lacks, and can choose the wrong order."], "caution": "The crystal's structure or ground state is in some doubt; see the notes after the results.", "structure": {"cell": {"a": 17.183, "b": 3.764, "c": 3.922, "beta": 103.13}, "sites": [["Np", "2a", 0, 0, 0], ["Np", "2a", 0.2785, 0, 0.2812], ["P", "2a", 0.1379, 0, 0.665], ["P", "2a", 0.6406, 0, 0.0306], ["S", "2a", 0.454, 0, 0.4505], ["S", "2a", 0.8253, 0, 0.8208]], "relaxed_in": "r²SCAN", "starting_structure": "a calculated one from the Open Quantum Materials Database"}, "values": {"mean_charges_e": {"Np": 1.78, "P": -0.57, "S": -1.21}, "mean_basin_volumes_Å3": {"Np": 19.2, "P": 19.9, "S": 22.7}}, "ground_state": {"method": "r²SCAN", "program": "our DFT code", "energy_above_hull_meV_per_atom": 17, "magnetic_order": "ferrimagnetic", "kind_of_order_is_decided_in_this_method": false}, "notes_on_the_results": {"notes": ["The remaining notes are on the crystal's structure and ground state.", "The crystal's relaxation began in space group I4/mmm with 6 atoms in the primitive cell, and didn't keep that symmetry.", "The crystal lies 17 meV per atom above another structure of this formula, one built by analogy with a form of CePS, in space group I4mm.", "Its opposed Np moments are equal, as in an antiferromagnet, and it counts as ferrimagnetic only because no symmetry relates their sites.", "Against the structure on which the magnetic orders were first compared, the lowest one's relaxation strains the crystal by up to 3.4% and shifts atoms by up to 0.36 Å.", "Spin–orbit coupling takes the ground state's density of states at the Fermi level from 0.17 to 0.22 per eV per atom."]}, "run_times": {"this_property": ["Our DFT code, r²SCAN single point with Bader charges (12 atoms, 450 k-points, spin-polarised): 4.8 min on 16 vCPUs (Intel Xeon)."]}}